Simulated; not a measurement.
{"formula": "K4AuHI2", "space_group": "P2/m", "property": "Bader charges", "method": {"name": "r²SCAN+rVV10, with Bader's analysis of the density", "program": "our DFT code", "known_error": "In our tests on over 100 crystals, our DFT code's and VASP's mean charges of an element differed by 0.01 e in the median, and by about 0.3 e at most, in perchlorates, where our DFT code's match a calculation with all the electrons."}, "notes": ["A Bader charge is not an oxidation state: in a salt it's usually smaller, and in an alloy it also counts how the atoms share the space.", "Our own script averages the atoms' charges, and gives any maximum of the density on a bond between two like atoms of a non-metal or metalloid to those atoms.", "The values leave out spin–orbit coupling.", "The remaining notes are on the crystal's structure and ground state.", "In our tests on compounds of Rh, Ir, Pd, Pt or Au with oxygen or a halogen, the gap in r²SCAN+rVV10 was typically 30 to 50% narrower than HSE06's, which may itself be too wide.", "With spin–orbit coupling a gap in r²SCAN+rVV10 is usually too narrow, so it needn't be nearer the real one than the gap without."], "values": {"mean_charges_e": {"K": 0.81, "Au": -0.81, "H": -0.8, "I": -0.82}, "mean_basin_volumes_Å3": {"K": 23.5, "Au": 50.5, "H": 30.0, "I": 59.1}}, "structure": {"cell": {"a": 8.115, "b": 4.685, "c": 8.155, "beta": 109.2}, "sites": [["K", "2m", 0.2177, 0, 0.7273], ["K", "2n", 0.2225, 0.5, 0.2572], ["Au", "1a", 0, 0, 0], ["H", "1f", 0, 0.5, 0.5], ["I", "1e", 0.5, 0.5, 0], ["I", "1g", 0.5, 0, 0.5]], "relaxed_in": "r²SCAN+rVV10", "starting_structure": "a calculated one from the Alexandria database"}, "ground_state": {"method": "r²SCAN+rVV10", "program": "our DFT code", "energy_above_hull_meV_per_atom": 80, "magnetic_order": "none"}, "run_times": {"this_property": ["Our DFT code, r²SCAN+rVV10 single point with Bader charges (8 atoms, 120 k-points): 11 s on 4 vCPUs (AMD EPYC)."]}}